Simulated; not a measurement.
{"series": "Metals through monolayer 1H-MoS₂ with no defect, at 6% biaxial tension", "what_changes": "the metal", "about": "These values are gathered from the members' own records, and the series may have further members that aren't given here. A pair of members is compared in the methods that have both. The methods disagree on it if two put it in opposite orders, each by more than any stated margin, and it's otherwise too close to tell if one is within that margin. Signs are counted likewise. A percentage is null where the mean size is within the margin. Agreement between methods doesn't show that they're right.", "quantities": [{"quantity": "the barrier for one neutral atom to pass through, from where it lands on the upper face (0 where it falls into the opening; a low one can hide a deep trap, as it leaves out the energy to get away), in eV", "methods_and_checks": ["Plane-wave PAW DFT in our DFT code, on a neutral, free-standing sheet. r²SCAN+rVV10 (in TaS₂ and NbS₂, rev-vdW-DF2) relaxed the minima and paths, which the learned potential PET-MAD-S 1.6 proposed, and the other functionals are single points at its structures. The barriers are unchecked, as we found no measured one for a metal's passage through a known opening. Against related measurements, mostly on supported sheets or bulk crystals, r²SCAN+rVV10 missed two of our marks. Taking a top under the free atom's energy plus 0.3 eV as passable, it gave 4 of 5 reported outcomes (3 of them inferred with DFT's help), but not the only one that was blocked, Au at bilayer silica. For K on graphene it gave a binding 46% (0.46 eV) stronger, and a height just over 7% lower, than those on graphite, against marks of 25% and 7%. It met our marks on 6 bond lengths in graphene's holes (1.2% off on average; 4 are EXAFS fits of N-doped carbon powders) and on adatoms' sites and magnetism (5 of 6 right, but not Co's site). The search can miss a lower path or minimum. A second one, with other random starts and twice the effort, moved 5 of 58 random cases' barriers by over 0.1 eV: one down by 0.4 eV (53%), and four up by 8 to 14%. Another learned potential led DFT to a barrier over 0.1 eV lower in 2 of 27 (by 4 to 5%), and to such a deeper minimum in 1 of 28 (by 7% of its binding). Cells about twice as large moved 10 barriers by 0.05 eV on average (1.5% of their mean, but 45% of the smallest), and their binding energies by up to 7%, though the cases that depend most on the k-mesh weren't among them. In 4 cases VASP, on the same structures, differed by up to 0.02 eV in the barrier (at most 8%) and up to 0.13 eV in the binding energy (29% of that one)."], "members": [{"member": "Li", "note": "In r²SCAN+rVV10 the cell's moment is 1 μB at the upper landing and 3 at the top, so the barrier assumes that the spin changes freely on the way.", "r²SCAN+rVV10": 3.0, "HSE06+rVV10": 2.67, "rev-vdW-DF2": 3.2, "RPBE": 3.1}, {"member": "Na", "r²SCAN+rVV10": 4.37, "HSE06+rVV10": 3.82, "rev-vdW-DF2": 4.38, "RPBE": 4.53}, {"member": "Al", "r²SCAN+rVV10": 1.31, "HSE06+rVV10": 0.86, "rev-vdW-DF2": 1.75, "RPBE": 1.74}, {"member": "Ti", "note": "A trap lies on the path, out of which the atom has to climb about 1.1 eV in r²SCAN+rVV10, more than the barrier from above. The highest hop stays outside the sheet, on one face, so the crossing itself is easier than the barrier. A negative barrier means that those single points put the top's structure under the landing's, so that they show no barrier at that structure. The finer k-mesh moved r²SCAN+rVV10's barrier from 0.43 to 0.25 eV, so it probably depends on the cell's size too. On that mesh the guest leaves a band partly filled, which at this coverage costs an energy that a lone atom wouldn't pay.", "r²SCAN+rVV10": 0.25, "HSE06+rVV10": 0.44, "rev-vdW-DF2": -0.01, "RPBE": 0.05}, {"member": "Cr", "note": "In r²SCAN+rVV10 the cell's moment is 6 μB at the upper landing and 2 at the top, so the barrier assumes that the spin changes freely on the way.", "r²SCAN+rVV10": 1.06, "HSE06+rVV10": 1.14, "rev-vdW-DF2": 0.77, "RPBE": 0.94}, {"member": "Ni", "r²SCAN+rVV10": 1.46, "HSE06+rVV10": 1.24, "rev-vdW-DF2": 1.47, "RPBE": 1.65}, {"member": "Cu", "r²SCAN+rVV10": 2.04, "HSE06+rVV10": 2.05, "rev-vdW-DF2": 2.16, "RPBE": 2.38}, {"member": "Mo", "note": "A trap lies on the path, out of which the atom has to climb about 2.1 eV in r²SCAN+rVV10, more than the barrier from above. A negative barrier means that those single points put the top's structure under the landing's, so that they show no barrier at that structure. In r²SCAN+rVV10 the cell's moment is 6 μB at the upper landing and 2 at the top, so the barrier assumes that the spin changes freely on the way. The finer k-mesh moved r²SCAN+rVV10's barrier from 0.20 to 0.13 eV, so it probably depends on the cell's size too. On that mesh the guest leaves a band partly filled, which at this coverage costs an energy that a lone atom wouldn't pay.", "r²SCAN+rVV10": 0.13, "HSE06+rVV10": 0.22, "rev-vdW-DF2": -0.26, "RPBE": 0.0}, {"member": "Ru", "note": "A trap lies on the path, out of which the atom has to climb about 1.4 eV in r²SCAN+rVV10, more than the barrier from above. In r²SCAN+rVV10 the cell's moment is 2 μB at the upper landing and 0 at the top, so the barrier assumes that the spin changes freely on the way. The finer k-mesh moved r²SCAN+rVV10's barrier from 0.33 to 0.40 eV, so it probably depends on the cell's size too.", "r²SCAN+rVV10": 0.4, "HSE06+rVV10": 0.11, "rev-vdW-DF2": 0.23, "RPBE": 0.67}, {"member": "Rh", "note": "A trap lies on the path, out of which the atom has to climb about 1.3 eV in r²SCAN+rVV10, more than the barrier from above.", "r²SCAN+rVV10": 1.04, "HSE06+rVV10": 0.5, "rev-vdW-DF2": 1.16, "RPBE": 1.49}, {"member": "Pd", "note": "In r²SCAN+rVV10 the cell's moment is 0 μB at the upper landing and 2 at the top, so the barrier assumes that the spin changes freely on the way.", "r²SCAN+rVV10": 2.22, "HSE06+rVV10": 1.96, "rev-vdW-DF2": 2.37, "RPBE": 2.65}, {"member": "Ag", "r²SCAN+rVV10": 2.46, "HSE06+rVV10": 2.32, "rev-vdW-DF2": 2.47, "RPBE": 2.65}, {"member": "In", "r²SCAN+rVV10": 3.56, "HSE06+rVV10": 2.96, "rev-vdW-DF2": 3.67, "RPBE": 3.93}, {"member": "Ta", "note": "A trap lies on the path, out of which the atom has to climb about 1.7 eV in r²SCAN+rVV10, more than the barrier from above. The top is a crossing of two electronic states, and not a smooth saddle. Other functionals would put that crossing elsewhere, so their single points there are probably too low.", "r²SCAN+rVV10": 1.29, "HSE06+rVV10": 0.84, "rev-vdW-DF2": 1.33, "RPBE": 1.33}, {"member": "W", "note": "In r²SCAN+rVV10 the cell's moment is 0 μB at the upper landing and 2 at the top, so the barrier assumes that the spin changes freely on the way.", "r²SCAN+rVV10": 2.49, "HSE06+rVV10": 2.52, "rev-vdW-DF2": 2.36, "RPBE": 2.41}, {"member": "Ir", "note": "A trap lies on the path, out of which the atom has to climb about 1.5 eV in r²SCAN+rVV10, more than the barrier from above.", "r²SCAN+rVV10": 1.02, "HSE06+rVV10": 0.58, "rev-vdW-DF2": 1.09, "RPBE": 1.18}, {"member": "Pt", "note": "In r²SCAN+rVV10 the cell's moment is 0 μB at the upper landing and 2 at the top, so the barrier assumes that the spin changes freely on the way.", "r²SCAN+rVV10": 1.08, "HSE06+rVV10": 0.78, "rev-vdW-DF2": 1.31, "RPBE": 1.58}, {"member": "Au", "r²SCAN+rVV10": 1.58, "HSE06+rVV10": 1.04, "rev-vdW-DF2": 1.8, "RPBE": 2.41}], "agreement": {"margin": 0.1, "all methods": {"on_each_member's_sign": {"agree": 16, "disagree": 1, "too_close_to_tell": 1}, "on_each_pair's_order": {"agree": 124, "disagree": 13, "too_close_to_tell": 16}}, "HSE06+rVV10 against r²SCAN+rVV10": {"on_each_member's_sign": {"agree": 18, "disagree": 0}, "on_each_pair's_order": {"agree": 134, "disagree": 5, "too_close_to_tell": 14}, "mean_difference": -0.262, "mean_absolute_difference_as_percent_of_the_mean_size": 17.9, "mean_absolute_difference_in_changes_between_members_as_percent_of_their_mean_size": 22.7}, "rev-vdW-DF2 against r²SCAN+rVV10": {"on_each_member's_sign": {"agree": 16, "disagree": 1, "too_close_to_tell": 1}, "on_each_pair's_order": {"agree": 140, "disagree": 1, "too_close_to_tell": 12}, "mean_difference": 0.0272, "mean_absolute_difference_as_percent_of_the_mean_size": 9.7, "mean_absolute_difference_in_changes_between_members_as_percent_of_their_mean_size": 18.3}, "RPBE against r²SCAN+rVV10": {"on_each_member's_sign": {"agree": 16, "disagree": 0, "too_close_to_tell": 2}, "on_each_pair's_order": {"agree": 135, "disagree": 3, "too_close_to_tell": 15}, "mean_difference": 0.218, "mean_absolute_difference_as_percent_of_the_mean_size": 16.2, "mean_absolute_difference_in_changes_between_members_as_percent_of_their_mean_size": 23.5}}}, {"quantity": "the atom's binding energy in the deepest minimum that was found at the opening with the sheet's atoms in their places, from the free atom (positive where it binds), in eV", "methods_and_checks": ["Plane-wave PAW DFT in our DFT code, on a neutral, free-standing sheet. r²SCAN+rVV10 (in TaS₂ and NbS₂, rev-vdW-DF2) relaxed the minima and paths, which the learned potential PET-MAD-S 1.6 proposed, and the other functionals are single points at its structures. The barriers are unchecked, as we found no measured one for a metal's passage through a known opening. Against related measurements, mostly on supported sheets or bulk crystals, r²SCAN+rVV10 missed two of our marks. Taking a top under the free atom's energy plus 0.3 eV as passable, it gave 4 of 5 reported outcomes (3 of them inferred with DFT's help), but not the only one that was blocked, Au at bilayer silica. For K on graphene it gave a binding 46% (0.46 eV) stronger, and a height just over 7% lower, than those on graphite, against marks of 25% and 7%. It met our marks on 6 bond lengths in graphene's holes (1.2% off on average; 4 are EXAFS fits of N-doped carbon powders) and on adatoms' sites and magnetism (5 of 6 right, but not Co's site). The search can miss a lower path or minimum. A second one, with other random starts and twice the effort, moved 5 of 58 random cases' barriers by over 0.1 eV: one down by 0.4 eV (53%), and four up by 8 to 14%. Another learned potential led DFT to a barrier over 0.1 eV lower in 2 of 27 (by 4 to 5%), and to such a deeper minimum in 1 of 28 (by 7% of its binding). Cells about twice as large moved 10 barriers by 0.05 eV on average (1.5% of their mean, but 45% of the smallest), and their binding energies by up to 7%, though the cases that depend most on the k-mesh weren't among them. In 4 cases VASP, on the same structures, differed by up to 0.02 eV in the barrier (at most 8%) and up to 0.13 eV in the binding energy (29% of that one)."], "members": [{"member": "Li", "r²SCAN+rVV10": 2.81, "HSE06+rVV10": 2.99, "rev-vdW-DF2": 2.55, "RPBE": 2.24}, {"member": "Na", "r²SCAN+rVV10": 2.42, "HSE06+rVV10": 2.55, "rev-vdW-DF2": 2.03, "RPBE": 1.73}, {"member": "Al", "r²SCAN+rVV10": 2.47, "HSE06+rVV10": 2.75, "rev-vdW-DF2": 2.31, "RPBE": 1.82}, {"member": "Ti", "note": "In its deepest minimum the guest has opened a bond of the sheet, and pushed one Mo 1.6 Å from its site. That minimum still counts, as each atom keeps at least half of its bonds. The finer k-mesh moved r²SCAN+rVV10's barrier from 0.43 to 0.25 eV, so it probably depends on the cell's size too. On that mesh the guest leaves a band partly filled, which at this coverage costs an energy that a lone atom wouldn't pay.", "r²SCAN+rVV10": 4.39, "HSE06+rVV10": 5.08, "rev-vdW-DF2": 4.6, "RPBE": 3.67}, {"member": "Cr", "r²SCAN+rVV10": 2.19, "HSE06+rVV10": 2.3, "rev-vdW-DF2": 2.06, "RPBE": 1.45}, {"member": "Ni", "r²SCAN+rVV10": 3.57, "HSE06+rVV10": 2.59, "rev-vdW-DF2": 3.68, "RPBE": 2.86}, {"member": "Cu", "r²SCAN+rVV10": 2.55, "HSE06+rVV10": 2.37, "rev-vdW-DF2": 1.97, "RPBE": 1.37}, {"member": "Mo", "note": "The finer k-mesh moved r²SCAN+rVV10's barrier from 0.20 to 0.13 eV, so it probably depends on the cell's size too. On that mesh the guest leaves a band partly filled, which at this coverage costs an energy that a lone atom wouldn't pay.", "r²SCAN+rVV10": 3.99, "HSE06+rVV10": 4.18, "rev-vdW-DF2": 4.61, "RPBE": 3.39}, {"member": "Ru", "note": "In its deepest minimum the guest has opened a bond of the sheet, and pushed one Mo 1.5 Å from its site. That minimum still counts, as each atom keeps at least half of its bonds. The finer k-mesh moved r²SCAN+rVV10's barrier from 0.33 to 0.40 eV, so it probably depends on the cell's size too.", "r²SCAN+rVV10": 4.24, "HSE06+rVV10": 4.42, "rev-vdW-DF2": 4.65, "RPBE": 3.27}, {"member": "Rh", "note": "In its deepest minimum the guest has opened a bond of the sheet, and pushed one Mo 1.6 Å from its site. That minimum still counts, as each atom keeps at least half of its bonds.", "r²SCAN+rVV10": 3.7, "HSE06+rVV10": 4.01, "rev-vdW-DF2": 3.84, "RPBE": 2.5}, {"member": "Pd", "r²SCAN+rVV10": 3.0, "HSE06+rVV10": 2.49, "rev-vdW-DF2": 2.68, "RPBE": 1.87}, {"member": "Ag", "r²SCAN+rVV10": 1.43, "HSE06+rVV10": 1.58, "rev-vdW-DF2": 0.99, "RPBE": 0.35}, {"member": "In", "r²SCAN+rVV10": 2.31, "HSE06+rVV10": 2.57, "rev-vdW-DF2": 2.11, "RPBE": 1.51}, {"member": "Ta", "note": "In its deepest minimum the guest has opened a bond of the sheet, and pushed one Mo 1.6 Å from its site. That minimum still counts, as each atom keeps at least half of its bonds. The top is a crossing of two electronic states, and not a smooth saddle. Other functionals would put that crossing elsewhere, so their single points there are probably too low.", "r²SCAN+rVV10": 6.81, "HSE06+rVV10": 7.94, "rev-vdW-DF2": 6.45, "RPBE": 5.37}, {"member": "W", "r²SCAN+rVV10": 5.73, "HSE06+rVV10": 5.98, "rev-vdW-DF2": 6.07, "RPBE": 4.85}, {"member": "Ir", "note": "In its deepest minimum the guest has opened a bond of the sheet, and pushed one Mo 1.6 Å from its site. That minimum still counts, as each atom keeps at least half of its bonds.", "r²SCAN+rVV10": 5.11, "HSE06+rVV10": 5.74, "rev-vdW-DF2": 5.08, "RPBE": 3.7}, {"member": "Pt", "r²SCAN+rVV10": 3.54, "HSE06+rVV10": 3.29, "rev-vdW-DF2": 3.49, "RPBE": 2.56}, {"member": "Au", "r²SCAN+rVV10": 1.1, "HSE06+rVV10": 1.1, "rev-vdW-DF2": 0.91, "RPBE": 0.31}], "agreement": {"margin": 0.1, "all methods": {"on_each_member's_sign": {"agree": 18, "disagree": 0}, "on_each_pair's_order": {"agree": 128, "disagree": 9, "too_close_to_tell": 16}}, "HSE06+rVV10 against r²SCAN+rVV10": {"on_each_member's_sign": {"agree": 18, "disagree": 0}, "on_each_pair's_order": {"agree": 137, "too_close_to_tell": 10}, "mean_difference": 0.143, "mean_absolute_difference_as_percent_of_the_mean_size": 10.4, "mean_absolute_difference_in_changes_between_members_as_percent_of_their_mean_size": 29.1}, "rev-vdW-DF2 against r²SCAN+rVV10": {"on_each_member's_sign": {"agree": 18, "disagree": 0}, "on_each_pair's_order": {"agree": 140, "disagree": 1, "too_close_to_tell": 12}, "mean_difference": -0.0711, "mean_absolute_difference_as_percent_of_the_mean_size": 8.1, "mean_absolute_difference_in_changes_between_members_as_percent_of_their_mean_size": 22.1}, "RPBE against r²SCAN+rVV10": {"on_each_member's_sign": {"agree": 18, "disagree": 0}, "on_each_pair's_order": {"agree": 139, "disagree": 5, "too_close_to_tell": 9}, "mean_difference": -0.919, "mean_absolute_difference_as_percent_of_the_mean_size": 27.0, "mean_absolute_difference_in_changes_between_members_as_percent_of_their_mean_size": 18.4}}}]}